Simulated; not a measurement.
{"step": "CHC* → C2* + H*", "face": "RuAl(100)", "about": "Part of a network of reactions for the thermal atomic layer deposition of RuAl on itself. The slab was cut from the crystal at rev-vdW-DF2's lattice (a = 2.993 Å), and is 8.8 Å thick, with its lowest 57% of atoms held and Al outermost. In rev-vdW-DF2 it had the lowest surface energy of 8 endings of 5 low-index faces that aren't polar, each in its smallest cell, at chemical potentials midway between those of the film's equilibria with its two neighbouring solids. In rev-vdW-DF2's tests of this slab with Cl, CO and an adatom, a finer k-mesh than the energies' moved an energy of adsorption by up to 0.02 eV (0.9%), a wider cell (where the site was the same) by 0.02 eV (0.9%), and more held layers by 0.02 eV (1.2%), where the percentages are of those energies' mean size.", "method": "Plane-wave PAW DFT in our DFT code. rev-vdW-DF2 made the structures and vibrations, from starts that learned potentials proposed, and r²SCAN+rVV10, optB88-vdW and RPBE are single points on those structures. optB88-vdW is close kin to rev-vdW-DF2, so their agreement shows little, and RPBE has no dispersion, so it binds large fragments too weakly. A star marks what is adsorbed. Each fragment is alone in its cell on a clean face, where a film that grows is crowded and rough. Energies are electronic, with no zero-point energy unless they say so. The slab is Al48Ru36, with its lowest 48 atoms held, in a cell of 1.07 nm² by 25 Å, with a dipole correction. Its k-mesh is 2×2 shifted for structures and 3×3 for energies, which are extrapolated from a Gaussian smearing of 0.2 eV. Each energy had a search for lower electronic states. rev-vdW-DF2's also tested for a magnet, and the other methods have spin only where it found one. Wavenumbers are with the slab held still, so by the reduced mass the stretch of a bond to one of its atoms is too low, by up to about half where that atom is much the lighter. Reactants and products are each at their lowest found, and apart, from runs that aren't among those timed here. Atoms count as bonded within 1.22 times the sum of their covalent radii plus 0.1 Å, and hollows of different stacking aren't told apart.", "search": "The learned potential PET-MAD began 18 scans and 40 guesses with the bonds half made, and refined the lowest, which it also tried at 24 other places. Another learned potential climbed from 32 copies of the lowest tops. DFT tried 1 of the lowest paths, and a lower one may exist. Moves between sites and conformers are taken to be faster than the step. One calculator jumped between all these structures, which is the likely cause of any warning on its trajectory's energy.", "known_errors": ["Against 15 barriers of small molecules on Ru, Rh, Ir and NiAl, derived from measurements (three are those of functionals that match molecular beams, one of them RPBE), the mean absolute error was 0.41 eV (46% of the mean size) in rev-vdW-DF2, 0.50 (55%) in r²SCAN+rVV10, 0.35 (39%) in optB88-vdW and 0.16 (18%) in RPBE. On average rev-vdW-DF2 put the 7 from the gas 0.56 eV (77%) too low, the 5 splittings on the surface 0.29 eV (31%) too low and the 3 recombinations 0.28 eV (22%) too high. In rev-vdW-DF2, 29 differences between them of over 0.2 eV (0.87 on average) were 58% off, and 86% had the right sign. So rev-vdW-DF2 missed our pass mark (0.2 eV and 25%, with differences under 50% off and 85% right in sign). RPBE met it. Trends between faces are barely tested. No measured case had a halogen, a precursor or a large ligand, or was on Mo or a silicide.", "A random 162 steps were searched again on PET-MAD alone, about three times as hard and from another seed. In rev-vdW-DF2 its top was over 0.1 eV lower (about 14% of a typical barrier) in 24, and that much higher in 11. Only 10 of the lower ones were converged saddles that lead to the products, and those were at most 0.5 eV lower.", "As a test of the program alone, VASP made r²SCAN+rVV10 single points on the same structures for 1099 steps of smaller fragments without spin. Its barriers differed from our DFT code's by a mean 0.004 eV (0.6% of their mean size), and by at most 0.03."], "outcome": "The top is a saddle that was converged on DFT's forces, with a negative curvature along its mode. DFT relaxations from its two sides gave the structures before and after it. Those could stop at 0.05 eV/Å, so either may be a shelf and no true minimum.", "top_above_the_reactants_eV": {"rev-vdW-DF2": 0.69, "r²SCAN+rVV10": 0.68, "optB88-vdW": 0.64, "RPBE": 0.81, "range": "0.17 eV, 24% of their mean size (0.05 eV without RPBE)"}, "reaction_energy_eV": {"rev-vdW-DF2": 0.29, "r²SCAN+rVV10": 0.27, "optB88-vdW": 0.2, "RPBE": 0.33, "range": "0.13 eV, 48% of their mean size (0.09 eV without RPBE)", "signs": "agree"}, "rates": {"about": "By transition-state theory, at kT/h over the highest in free energy of the top and the two sides, with no tunnelling, diffusion or count of equivalent paths. Where two fragments meet, a constant is per site, and is to be multiplied by both coverages. The adsorbate's atoms vibrate harmonically on a rigid slab, with imaginary modes and those under 50 cm⁻¹ raised to that, which understates the entropy of what is loosely bound.", "°C": [200, 300, 400], "forward": {"rev-vdW-DF2_zero_point_change_to_the_top_eV": -0.12, "rev-vdW-DF2_prefactor_over_the_top_at_300_°C_per_s": "4.5e+12", "log10_rate_constant_per_s": {"rev-vdW-DF2": [6.6, 7.7, 8.4], "r²SCAN+rVV10": [6.6, 7.7, 8.5], "optB88-vdW": [7.1, 8.1, 8.8], "RPBE": [5.3, 6.6, 7.5], "range": [1.8, 1.5, 1.3], "range_without_RPBE": [0.5, 0.4, 0.4]}}, "backward": {"rev-vdW-DF2_zero_point_change_to_the_top_eV": -0.01, "rev-vdW-DF2_prefactor_over_the_top_at_300_°C_per_s": "3.0e+12", "log10_rate_constant_per_s": {"rev-vdW-DF2": [8.3, 9.1, 9.6], "r²SCAN+rVV10": [8.1, 8.9, 9.4], "optB88-vdW": [7.9, 8.7, 9.3], "RPBE": [7.5, 8.4, 9.0], "range": [0.8, 0.7, 0.6], "range_without_RPBE": [0.4, 0.4, 0.3]}}}, "in_rev-vdW-DF2": {"apart": {"CHC*": "C to 4 Al and 1 Ru; C to 1 Al", "C2*": "C to 2 Al (×2)", "H*": "H to 1 Al"}, "along_the_path": {"before": {"eV_against_the_top_on_the_structures_mesh": -0.64, "parting_C2–H3_Å": 1.15, "bonded": "C to 2 Al and 1 Ru (×2); H to 1 Al"}, "top": {"eV_against_the_top_on_the_structures_mesh": 0.0, "parting_C2–H3_Å": 1.88, "bonded": "C to 2 Al and 1 Ru; C to 3 Al and 1 Ru; H to 1 Al"}, "after": {"eV_against_the_top_on_the_structures_mesh": -0.25, "parting_C2–H3_Å": 2.86, "bonded": "C to 2 Al and 1 Ru (×2); H to 1 Al"}}, "at_the_top": {"bonds_to_the_slab_Å": {"C1–Al(s)": [1.99, 2.05], "C1–Ru(s)": [2.49], "C2–Al(s)": [1.98, 2.5, 2.55], "C2–Ru(s)": [2.43], "H3–Al(s)": [1.65]}, "own_bonds_Å": {"C1–C2": 1.32}, "bader_charge_e": -2.49, "bader_charges_e": {"C1": -1.12, "C2": -0.8, "H3": -0.58}, "work_function_eV": {"clean": 3.36, "with_it": 3.94}, "d_band_centre_of_the_bonded_atoms_when_clean_eV": -1.24, "largest_move_of_a_slab_atom_Å": 0.18, "wavenumbers_cm-1": "559i 290 318 391 477 496 715 1510 1609", "structure_Å": "C1 0.00 0.00 1.19; C2 -1.04 -0.81 1.21; H3 -0.39 -2.49 1.73; Ru(s) -0.49 -0.69 -1.15; Al(s) -0.89 1.48 0.09; Al(s) 1.66 -0.22 0.13; Al(s) -2.66 -1.15 0.11; Al(s) -0.09 -2.86 0.15"}}, "run_times": ["a search for a fragment's poses with the learned potential PET-MAD (87 atoms): 111 s on 16 vCPUs (AMD EPYC).", "a search for a step's saddles with the learned potential PET-MAD (87 atoms): 329 s on 16 vCPUs (AMD EPYC).", "rev-vdW-DF2 search for a saddle and its ends in our DFT code, with the learned potential PET-MAD choosing the steps (87 atoms): 256 s on 16 vCPUs (AMD EPYC).", "rev-vdW-DF2 relaxation of a slab in our DFT code (84 atoms): 28 s on 16 vCPUs (AMD EPYC).", "rev-vdW-DF2 single point on a slab in our DFT code, with a search for lower electronic states, 3 runs (84 to 87 atoms): 19 to 254 s each on 16 vCPUs (AMD EPYC).", "r²SCAN+rVV10 single point on a slab in our DFT code, with a search for lower electronic states, 2 runs (84 to 87 atoms): 89 to 110 s each on 16 vCPUs (AMD EPYC).", "optB88-vdW single point on a slab in our DFT code, with a search for lower electronic states, 2 runs (84 to 87 atoms): 42 to 55 s each on 16 vCPUs (AMD EPYC).", "RPBE single point on a slab in our DFT code, with a search for lower electronic states, 2 runs (84 to 87 atoms): 21 to 34 s each on 16 vCPUs (AMD EPYC).", "searches for saddles and their ends with a learned potential, and not DFT (87 atoms): 13 s on one shared H100.", "rev-vdW-DF2 force constants of an adsorbate by finite differences in our DFT code (87 atoms): 277 s on 16 vCPUs (AMD EPYC)."]}